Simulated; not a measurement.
{"formula": "Na4Al3Si3O12Cl", "space_group": "P-43n", "property": "refractive index and optical absorption", "method": {"name": "r²SCAN by independent particles, moved to HSE06's gap, without excitons, local fields, phonons or spin–orbit coupling", "program": "dft", "known_error": "In our tests on 54 crystals with direct gaps over 1.2 eV, it missed the refractive index measured below the gap by 3% on average, while Abbe numbers were about a quarter too high, and absorption near the edge was often only half the measured."}, "notes": ["The onsets share the error of HSE06's gap. In our tests on 19 crystals other than halides to which it gave over 6 eV, HSE06 missed the measured gap, mostly an edge of absorption, by 0.65 eV on average, and was usually too narrow.", "The remaining notes are on the crystal's structure and ground state.", "The gap in r²SCAN is typically 20 to 30% too narrow, by our tests."], "caution": "The crystal's structure or ground state is in some doubt; see the notes after the results.", "values": {"refractive_index_at_long_wavelengths": 1.48, "electronic_permittivity": 2.18, "refractive_index_at_589_nm": 1.49, "abbe_number": 68, "onset_of_direct_absorption_at_1_per_μm_eV": 7.01, "onset_above_band_gap_eV": 0.5, "onset_of_direct_absorption_at_10_per_μm_eV": 7.92, "direct_absorption_at_589_nm_per_μm": 0, "efficiency_of_an_ideal_solar_cell_0.5_μm_thick_by_direct_absorption_percent": 0.0}, "measured": ["Measured: refractive index 1.483 (sodalite, at 589 nm).", "Measured: refractive index 1.483 (sodalite, at 589 nm, approximate)."], "structure": {"cell": {"a": 8.867}, "sites": [["Na", "8e", 0.1771, 0.1771, 0.1771], ["Al", "6c", 0.25, 0.5, 0], ["Si", "6d", 0.25, 0, 0.5], ["O", "24i", 0.0641, 0.3612, 0.649], ["Cl", "2a", 0, 0, 0]], "relaxed_in": "r²SCAN", "starting_structure": "a measured one from the Crystallography Open Database"}, "ground_state": {"method": "r²SCAN", "program": "dft", "energy_above_hull_meV_per_atom": 0, "magnetic_order": "none"}, "notes_on_the_results": {"notes": ["Every transition is moved up by 1.10 eV, which makes the least direct gap 6.51 eV, as in HSE06. That is also its band gap.", "The transition across r²SCAN's least direct gap, at Γ, is forbidden or nearly so: its Kane energy 2|p|²/m is under 0.01 eV. The first transition at that point whose mean Kane energy is 1 eV or more lies 0.49 eV higher.", "Direct absorption that is under 1 per μm, but can still matter in a thick piece, begins at the least direct gap of 6.51 eV.", "Up to 14 eV, the mean ε₂, smoothed, has peaks of 2.0 at 10.6 eV, 2.0 at 11.4 eV and 2.5 at 13.5 eV.", "The remaining notes are on the crystal's structure and ground state.", "Learned potentials relaxed some other structures of this formula and put them higher, and DFT didn't calculate them, so one may still be lower."]}, "run_times": {"this_property": ["HSE06 single point with band energies (46 atoms, 3×3×3 k-mesh, bands at 3 k-points): 63 s on 32 vCPUs (AMD EPYC).", "r²SCAN single point with independent-particle optics, 2 runs (46 atoms, 32 k-points): 58 s (1 k-point for the optics, 90 empty bands) and 19 min (145 empty bands) on 4 vCPUs (AMD EPYC).", "Together these used 1.9 vCPU-hours."]}}